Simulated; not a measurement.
{"series": "Loss of X from Sn(OiPr)X3 as a radical, in the gas", "what_changes": "the ligand X", "about": "These values are gathered from the members' own records, and the series may have further members that aren't given here. A pair of members is compared in the methods that have both. The methods disagree on it if two put it in opposite orders, each by more than any stated margin, and it's otherwise too close to tell if one is within that margin. Signs are counted likewise. A percentage is null where the mean size is within the margin. Agreement between methods doesn't show that they're right.", "quantities": [{"quantity": "the reaction's enthalpy at 298 K, in kJ/mol", "methods_and_checks": ["Single points, in Gaussian bases, on PBE0-D3(BJ) structures, with shared vibrational and spin–orbit terms. CCSD(T) is in a triple-zeta basis, with MP2's correction to quadruple zeta. A member may never have been made. The check that follows covers only the members that are marked as within it. On 36 measured main-group bond enthalpies (nearly all to H, halogens or alkyls, and none of them to Ga or In), ωB97M-V is off by a mean of 10 kJ/mol (3.1%), and passes the marks that were set beforehand."], "members": [{"member": "SnH3(OiPr) (X = H)", "note": "It's within the check.", "ωB97M-V": 308.3, "PBE0-D3(BJ)": 295.5, "r²SCAN-D4": 293.6, "ωB97M(2)": 310.5, "CCSD(T)": 312.1}, {"member": "SnMe3(OiPr) (X = Me)", "note": "It's within the check.", "ωB97M-V": 289.1, "PBE0-D3(BJ)": 277.9, "r²SCAN-D4": 256.9, "ωB97M(2)": 292.7, "CCSD(T)": 289.5}, {"member": "SnCl3(OiPr) (X = Cl)", "note": "It's within the check.", "ωB97M-V": 354.3, "PBE0-D3(BJ)": 344.9, "r²SCAN-D4": 341.7, "ωB97M(2)": 356.1, "CCSD(T)": 351.0}, {"member": "Sn(NMe2)3(OiPr) (X = NMe2, dimethylamido)", "ωB97M-V": 241.4, "PBE0-D3(BJ)": 216.0, "r²SCAN-D4": 185.7, "ωB97M(2)": 246.8, "CCSD(T)": 245.9}], "agreement": {"margin": 4.0, "all methods": {"on_each_member's_sign": {"agree": 4, "disagree": 0}, "on_each_pair's_order": {"agree": 6, "disagree": 0}}, "PBE0-D3(BJ) against ωB97M-V": {"on_each_member's_sign": {"agree": 4, "disagree": 0}, "on_each_pair's_order": {"agree": 6, "disagree": 0}, "mean_difference": -14.7, "mean_absolute_difference_as_percent_of_the_mean_size": 4.9, "mean_absolute_difference_in_changes_between_members_as_percent_of_their_mean_size": 13.9}, "r²SCAN-D4 against ωB97M-V": {"on_each_member's_sign": {"agree": 4, "disagree": 0}, "on_each_pair's_order": {"agree": 6, "disagree": 0}, "mean_difference": -28.8, "mean_absolute_difference_as_percent_of_the_mean_size": 9.7, "mean_absolute_difference_in_changes_between_members_as_percent_of_their_mean_size": 41.0}, "ωB97M(2) against ωB97M-V": {"on_each_member's_sign": {"agree": 4, "disagree": 0}, "on_each_pair's_order": {"agree": 6, "disagree": 0}, "mean_difference": 3.25, "mean_absolute_difference_as_percent_of_the_mean_size": 1.1, "mean_absolute_difference_in_changes_between_members_as_percent_of_their_mean_size": 3.4}, "CCSD(T) against ωB97M-V": {"on_each_member's_sign": {"agree": 4, "disagree": 0}, "on_each_pair's_order": {"agree": 6, "disagree": 0}, "mean_difference": 1.35, "mean_absolute_difference_as_percent_of_the_mean_size": 1.0, "mean_absolute_difference_in_changes_between_members_as_percent_of_their_mean_size": 7.5}}}, {"quantity": "the length of the bond that breaks, in Å", "methods_and_checks": ["Relaxed in PBE0-D3(BJ), in the DFT code. On 33 measured gas-phase bond lengths, PBE0-D3(BJ) is off by a mean of 0.009 Å (0.5%), and passes the marks that were set beforehand."], "members": [{"member": "SnH3(OiPr) (X = H)", "PBE0-D3(BJ)": 1.712}, {"member": "SnMe3(OiPr) (X = Me)", "PBE0-D3(BJ)": 2.143}, {"member": "SnCl3(OiPr) (X = Cl)", "PBE0-D3(BJ)": 2.304}, {"member": "Sn(NMe2)3(OiPr) (X = NMe2, dimethylamido)", "PBE0-D3(BJ)": 2.019}]}]}